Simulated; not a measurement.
{"series": "Wurtzites with 2 Ca on cation sites and 2 Si on cation sites, in a cell of 48 formula units, stress-free", "what_changes": "the host", "about": "These values are gathered from the members' own records, and the series may have further members that aren't given here. A pair of members is compared in the methods that have both. The methods disagree on it if two put it in opposite orders, each by more than any stated margin, and it's otherwise too close to tell if one is within that margin. Signs are counted likewise. A percentage is null where the mean size is within the margin. Agreement between methods doesn't show that they're right.", "quantities": [{"quantity": "the rock salt phase's energy over the wurtzite phase's, in meV per formula unit", "methods_and_checks": ["DFT, from structures that the learned potential PET-MAD proposed. Each semilocal functional has its own relaxations, and any other method is a single point on those of r²SCAN+rVV10. Rock salt's cations are always quasi-random. The nearest checks against measurements follow, for r²SCAN+rVV10. The dopant's share past which rock salt is lower than wurtzite, against where it first appears in films: 33% off on 4 values (mark 25%). This missed our marks. It's 49% against 35 to 40% in AlScN, 37% against 58% in ZnMgO, and 19% against 30% in AlCrN."], "members": [{"member": "AlN", "r²SCAN+rVV10": 350.2, "r²SCAN": 392.0, "PBEsol": 250.5, "LDA": 236.4, "HSE06": 342.3}, {"member": "GaN", "r²SCAN+rVV10": 820.9, "r²SCAN": 875.1, "PBEsol": 777.9, "LDA": 793.1, "HSE06": 883.6}, {"member": "Al0.75Sc0.25N", "r²SCAN+rVV10": 201.8, "r²SCAN": 246.7, "PBEsol": 115.7, "LDA": 94.0, "HSE06": 208.9}, {"member": "Al0.67Sc0.33N", "r²SCAN+rVV10": 137.2, "r²SCAN": 182.4, "PBEsol": 62.8, "LDA": 39.0, "HSE06": 149.0}], "agreement": {"margin": 2.0, "all methods": {"on_each_member's_sign": {"agree": 4, "disagree": 0}, "on_each_pair's_order": {"agree": 6, "disagree": 0}}, "r²SCAN against r²SCAN+rVV10": {"on_each_member's_sign": {"agree": 4, "disagree": 0}, "on_each_pair's_order": {"agree": 6, "disagree": 0}, "mean_difference": 46.5, "mean_absolute_difference_as_percent_of_the_mean_size": 12.3, "mean_absolute_difference_in_changes_between_members_as_percent_of_their_mean_size": 1.7}, "PBEsol against r²SCAN+rVV10": {"on_each_member's_sign": {"agree": 4, "disagree": 0}, "on_each_pair's_order": {"agree": 6, "disagree": 0}, "mean_difference": -75.8, "mean_absolute_difference_as_percent_of_the_mean_size": 20.1, "mean_absolute_difference_in_changes_between_members_as_percent_of_their_mean_size": 8.3}, "LDA against r²SCAN+rVV10": {"on_each_member's_sign": {"agree": 4, "disagree": 0}, "on_each_pair's_order": {"agree": 6, "disagree": 0}, "mean_difference": -86.9, "mean_absolute_difference_as_percent_of_the_mean_size": 23.0, "mean_absolute_difference_in_changes_between_members_as_percent_of_their_mean_size": 12.2}, "HSE06 against r²SCAN+rVV10": {"on_each_member's_sign": {"agree": 4, "disagree": 0}, "on_each_pair's_order": {"agree": 6, "disagree": 0}, "mean_difference": 18.4, "mean_absolute_difference_as_percent_of_the_mean_size": 5.9, "mean_absolute_difference_in_changes_between_members_as_percent_of_their_mean_size": 9.8}}}, {"quantity": "the wurtzite phase's gap, in eV", "methods_and_checks": ["DFT, from structures that the learned potential PET-MAD proposed. Each semilocal functional has its own relaxations, and any other method is a single point on those of r²SCAN+rVV10. The gap counts a defect's level. The nearest checks against measurements follow. The HSE06 gap, against AlScN, AlBN, AlYN and ZnMgO films: 12% off on 13 values (mark 10%); the changes are 39% off; 7 of 8 go the right way. This missed our marks."], "members": [{"member": "AlN", "r²SCAN+rVV10": 4.18, "r²SCAN": 4.19, "PBEsol": 3.48, "LDA": 3.75, "HSE06": 4.97}, {"member": "GaN", "r²SCAN+rVV10": 2.29, "r²SCAN": 2.29, "PBEsol": 1.82, "LDA": 2.05, "HSE06": 3.22}, {"member": "Al0.75Sc0.25N", "r²SCAN+rVV10": 3.31, "r²SCAN": 3.33, "PBEsol": 2.89, "LDA": 2.87, "HSE06": 4.22}, {"member": "Al0.67Sc0.33N", "r²SCAN+rVV10": 3.26, "r²SCAN": 3.28, "PBEsol": 2.85, "LDA": 2.83, "HSE06": 4.15}], "agreement": {"margin": 0.03, "all methods": {"on_each_member's_sign": {"agree": 4, "disagree": 0}, "on_each_pair's_order": {"agree": 6, "disagree": 0}}, "r²SCAN against r²SCAN+rVV10": {"on_each_member's_sign": {"agree": 4, "disagree": 0}, "on_each_pair's_order": {"agree": 6, "disagree": 0}, "mean_difference": 0.0125, "mean_absolute_difference_as_percent_of_the_mean_size": 0.4, "mean_absolute_difference_in_changes_between_members_as_percent_of_their_mean_size": 1.2}, "PBEsol against r²SCAN+rVV10": {"on_each_member's_sign": {"agree": 4, "disagree": 0}, "on_each_pair's_order": {"agree": 6, "disagree": 0}, "mean_difference": -0.5, "mean_absolute_difference_as_percent_of_the_mean_size": 15.3, "mean_absolute_difference_in_changes_between_members_as_percent_of_their_mean_size": 16.1}, "LDA against r²SCAN+rVV10": {"on_each_member's_sign": {"agree": 4, "disagree": 0}, "on_each_pair's_order": {"agree": 6, "disagree": 0}, "mean_difference": -0.385, "mean_absolute_difference_as_percent_of_the_mean_size": 11.8, "mean_absolute_difference_in_changes_between_members_as_percent_of_their_mean_size": 10.5}, "HSE06 against r²SCAN+rVV10": {"on_each_member's_sign": {"agree": 4, "disagree": 0}, "on_each_pair's_order": {"agree": 6, "disagree": 0}, "mean_difference": 0.88, "mean_absolute_difference_as_percent_of_the_mean_size": 27.0, "mean_absolute_difference_in_changes_between_members_as_percent_of_their_mean_size": 7.7}}}, {"quantity": "the barrier to uniform reversal by the layered hexagonal structure, in meV per formula unit", "methods_and_checks": ["DFT, from structures that the learned potential PET-MAD proposed. Each semilocal functional has its own relaxations, and any other method is a single point on those of r²SCAN+rVV10. A barrier is its top over the starting state, so it leaves out the larger climb from any lower structure on the way. Barriers have no measured values. The nearest checks against measurements follow, for r²SCAN+rVV10. The steepest slope of a uniform reversal's energy against its polarisation, in stress-free cells, against alloy films' coercive fields: 4.0 times as large on 9 values (mark 50%). This missed our marks. In clamped AlScN it's 6 times. Films switch by nuclei and moving walls. That slope's relative changes, against those of coercive fields: the changes are 39% off; 12 of 14 go the right way. This met our marks."], "members": [{"member": "AlN", "r²SCAN+rVV10": 248.2, "r²SCAN": 257.4, "PBEsol": 210.3, "LDA": 208.9, "HSE06": 245.7}, {"member": "GaN", "r²SCAN+rVV10": 471.7, "r²SCAN": 478.7, "PBEsol": 443.9, "LDA": 459.4, "HSE06": 474.8}, {"member": "Al0.75Sc0.25N", "r²SCAN+rVV10": 137.8, "r²SCAN": 147.4, "PBEsol": 102.7, "LDA": 96.6, "HSE06": 136.4}, {"member": "Al0.67Sc0.33N", "r²SCAN+rVV10": 94.0, "r²SCAN": 103.1, "PBEsol": 66.1, "LDA": 59.1, "HSE06": 93.8}], "agreement": {"margin": 2.0, "all methods": {"on_each_member's_sign": {"agree": 4, "disagree": 0}, "on_each_pair's_order": {"agree": 6, "disagree": 0}}, "r²SCAN against r²SCAN+rVV10": {"on_each_member's_sign": {"agree": 4, "disagree": 0}, "on_each_pair's_order": {"agree": 6, "disagree": 0}, "mean_difference": 8.72, "mean_absolute_difference_as_percent_of_the_mean_size": 3.7, "mean_absolute_difference_in_changes_between_members_as_percent_of_their_mean_size": 0.6}, "PBEsol against r²SCAN+rVV10": {"on_each_member's_sign": {"agree": 4, "disagree": 0}, "on_each_pair's_order": {"agree": 6, "disagree": 0}, "mean_difference": -32.2, "mean_absolute_difference_as_percent_of_the_mean_size": 13.5, "mean_absolute_difference_in_changes_between_members_as_percent_of_their_mean_size": 3.0}, "LDA against r²SCAN+rVV10": {"on_each_member's_sign": {"agree": 4, "disagree": 0}, "on_each_pair's_order": {"agree": 6, "disagree": 0}, "mean_difference": -31.9, "mean_absolute_difference_as_percent_of_the_mean_size": 13.4, "mean_absolute_difference_in_changes_between_members_as_percent_of_their_mean_size": 7.3}, "HSE06 against r²SCAN+rVV10": {"on_each_member's_sign": {"agree": 4, "disagree": 0}, "on_each_pair's_order": {"agree": 6, "disagree": 0}, "mean_difference": -0.25, "mean_absolute_difference_as_percent_of_the_mean_size": 0.8, "mean_absolute_difference_in_changes_between_members_as_percent_of_their_mean_size": 1.4}}}, {"quantity": "the barrier on the lowest free path found, in meV per formula unit", "methods_and_checks": ["DFT, from structures that the learned potential PET-MAD proposed. Each semilocal functional has its own relaxations, and any other method is a single point on those of r²SCAN+rVV10. A barrier is its top over the starting state, so it leaves out the larger climb from any lower structure on the way. On a free path the rows of atoms needn't reverse in step, so its barrier depends on the cell's size. The main method is r²SCAN+rVV10. The other methods have only the saddle that is highest in the main one. Barriers have no measured values. The nearest checks against measurements follow, for r²SCAN+rVV10. The steepest slope of a uniform reversal's energy against its polarisation, in stress-free cells, against alloy films' coercive fields: 4.0 times as large on 9 values (mark 50%). This missed our marks. In clamped AlScN it's 6 times. Films switch by nuclei and moving walls. That slope's relative changes, against those of coercive fields: the changes are 39% off; 12 of 14 go the right way. This met our marks."], "members": [{"member": "AlN", "r²SCAN+rVV10": 87.8, "r²SCAN": 84.8, "PBEsol": 85.0, "LDA": 88.1, "HSE06": 85.3}, {"member": "GaN", "r²SCAN+rVV10": 112.6, "r²SCAN": 106.5, "PBEsol": 103.7, "LDA": 111.0, "HSE06": 103.0}, {"member": "Al0.75Sc0.25N", "r²SCAN+rVV10": 75.7, "r²SCAN": 73.1, "PBEsol": 71.5, "LDA": 74.1, "HSE06": 72.9}, {"member": "Al0.67Sc0.33N", "r²SCAN+rVV10": 58.2, "r²SCAN": 54.7, "PBEsol": 56.3, "LDA": 58.2, "HSE06": 53.5}], "agreement": {"margin": 2.0, "all methods": {"on_each_member's_sign": {"agree": 4, "disagree": 0}, "on_each_pair's_order": {"agree": 6, "disagree": 0}}, "r²SCAN against r²SCAN+rVV10": {"on_each_member's_sign": {"agree": 4, "disagree": 0}, "on_each_pair's_order": {"agree": 6, "disagree": 0}, "mean_difference": -3.8, "mean_absolute_difference_as_percent_of_the_mean_size": 4.5, "mean_absolute_difference_in_changes_between_members_as_percent_of_their_mean_size": 6.3}, "PBEsol against r²SCAN+rVV10": {"on_each_member's_sign": {"agree": 4, "disagree": 0}, "on_each_pair's_order": {"agree": 6, "disagree": 0}, "mean_difference": -4.45, "mean_absolute_difference_as_percent_of_the_mean_size": 5.3, "mean_absolute_difference_in_changes_between_members_as_percent_of_their_mean_size": 12.8}, "LDA against r²SCAN+rVV10": {"on_each_member's_sign": {"agree": 4, "disagree": 0}, "on_each_pair's_order": {"agree": 6, "disagree": 0}, "mean_difference": -0.725, "mean_absolute_difference_as_percent_of_the_mean_size": 1.0, "mean_absolute_difference_in_changes_between_members_as_percent_of_their_mean_size": 4.2}, "HSE06 against r²SCAN+rVV10": {"on_each_member's_sign": {"agree": 4, "disagree": 0}, "on_each_pair's_order": {"agree": 6, "disagree": 0}, "mean_difference": -4.9, "mean_absolute_difference_as_percent_of_the_mean_size": 5.9, "mean_absolute_difference_in_changes_between_members_as_percent_of_their_mean_size": 13.2}}}, {"quantity": "the polarisation that reverses by the layered hexagonal structure, in μC/cm²", "methods_and_checks": ["DFT, from structures that the learned potential PET-MAD proposed. Each semilocal functional has its own relaxations, and any other method is a single point on those of r²SCAN+rVV10. The nearest checks against measurements follow, for r²SCAN+rVV10. The polarisation, against the remanent one of AlScN, AlBN, AlYN, AlGdN, GaScN and ZnMgO films: 7% off on 15 values (mark 10%); the changes are 37% off; 6 of 6 go the right way. This met our marks."], "members": [{"member": "AlN", "r²SCAN+rVV10": 133.6, "r²SCAN": 133.4, "PBEsol": 132.5, "LDA": 134.6}, {"member": "GaN", "r²SCAN+rVV10": 133.1, "r²SCAN": 132.5, "PBEsol": 132.7, "LDA": 135.5}, {"member": "Al0.75Sc0.25N", "r²SCAN+rVV10": 115.0, "r²SCAN": 115.4, "PBEsol": 113.8, "LDA": 114.7}, {"member": "Al0.67Sc0.33N", "r²SCAN+rVV10": 110.9, "r²SCAN": 111.5, "PBEsol": 109.4, "LDA": 109.8}], "agreement": {"margin": 0.3, "all methods": {"on_each_member's_sign": {"agree": 4, "disagree": 0}, "on_each_pair's_order": {"agree": 5, "disagree": 1}}, "r²SCAN against r²SCAN+rVV10": {"on_each_member's_sign": {"agree": 4, "disagree": 0}, "on_each_pair's_order": {"agree": 6, "disagree": 0}, "mean_difference": 0.05, "mean_absolute_difference_as_percent_of_the_mean_size": 0.4, "mean_absolute_difference_in_changes_between_members_as_percent_of_their_mean_size": 4.9}, "PBEsol against r²SCAN+rVV10": {"on_each_member's_sign": {"agree": 4, "disagree": 0}, "on_each_pair's_order": {"agree": 5, "disagree": 0, "too_close_to_tell": 1}, "mean_difference": -1.05, "mean_absolute_difference_as_percent_of_the_mean_size": 0.9, "mean_absolute_difference_in_changes_between_members_as_percent_of_their_mean_size": 3.9}, "LDA against r²SCAN+rVV10": {"on_each_member's_sign": {"agree": 4, "disagree": 0}, "on_each_pair's_order": {"agree": 5, "disagree": 1}, "mean_difference": 0.5, "mean_absolute_difference_as_percent_of_the_mean_size": 1.0, "mean_absolute_difference_in_changes_between_members_as_percent_of_their_mean_size": 13.7}}}]}